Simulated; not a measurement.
{"formula": "ReAlGe", "space_group": "I4mm", "property": "relaxed structure and formation energy", "method": {"name": "r²SCAN", "program": "our DFT code", "known_error": "On alloys and other crystals with few anions or none in our tests, it missed measured formation enthalpies by 0.05 eV per atom and volumes by 1.5% on average. Its competing phases and elements may have used any of our builds. Put on one zero, their energies agreed within 0.13 meV per atom in nine of ten, but about one magnetic run in fifty ended in another state."}, "notes": ["A learned potential took the relaxation's first steps, and DFT finished it. No distortion of lower symmetry was looked for, except any that an order of spins or orbitals brings, so the crystal may be unstable against one.", "The values with spin–orbit coupling rest on a further run, with no atom moved. All the others leave it out. In our tests on six compounds, our DFT code and VASP differed by 0.01 eV per atom on average in the coupling's effect on the formation energy.", "The hull is built from a list of measured and predicted phases of these elements, in the same method. Most of those were relaxed by a learned potential and then loosely by DFT, which in a few left the potential's cell as it was.", "In our tests the cohesive energies of 22 transition metals missed by 0.4 eV per atom on average, and a compound carries its elements' errors in proportion.", "The formation energy is relative to hcp Re, fcc Al and diamond Ge.", "Our list of phases has no other structure of this formula, so none was compared.", "The relaxed crystal is itself among the listed phases, one from the Materials Project.", "In an intermetallic compound, boride, carbide or silicide of a transition metal, the gap in r²SCAN can be too wide as well as too narrow.", "With spin–orbit coupling a gap in r²SCAN is usually too narrow, so it needn't be nearer the real one than the gap without."], "caution": "Some of these results are doubtful; see the notes after them.", "structure": {"cell": {"a": 3.24, "c": 8.127}, "sites": [["Re", "2a", 0, 0, 0], ["Al", "2a", 0, 0, 0.3321], ["Ge", "2a", 0, 0, 0.6585]], "relaxed_in": "r²SCAN", "before_relaxation": {"source": "a calculated one from the Materials Project", "space_group": "I4mm", "cell": {"a": 3.241, "c": 8.122}, "sites": [["Re", "2a", 0, 0, 0], ["Al", "2a", 0, 0, 0.3323], ["Ge", "2a", 0, 0, 0.6588]]}}, "values": {"formation_energy_eV_per_atom": -0.262, "energy_above_hull_meV_per_atom": 0, "cohesive_energy_eV_per_atom": 5.27, "band_gap_eV": 0.25, "gap_is_direct": false, "least_direct_gap_eV": 0.8, "density_g_per_cm3": 11.12, "volume_Å3_per_atom": 14.22, "magnetic_order": "none", "formation_energy_with_spin_orbit_eV_per_atom": -0.23, "band_gap_with_spin_orbit_eV": 0.12, "least_direct_gap_with_spin_orbit_eV": 0.49, "dimensions_of_bonding": 3, "is_polar": true, "nearest_neighbours_Å": {"Re–Ge": 2.63, "Al–Ge": 2.65}, "neighbours": {"Re": "5 Ge (4 at 2.63 and 1 at 2.78 Å), 5 Al (4 at 2.67 and 1 at 2.70 Å) and 4 Re at 3.24 Å", "Al": "5 Ge (1 at 2.65 and 4 at 2.69 Å) and 5 Re (4 at 2.67 and 1 at 2.70 Å)", "Ge": "5 Re (4 at 2.63 and 1 at 2.78 Å) and 5 Al (1 at 2.65 and 4 at 2.69 Å)"}, "shortest_distances_of_other_pairs_Å": {"Al–Al": 3.24, "Ge–Ge": 3.24}, "lowest_mixture_of_other_formulas": [{"formula": "ReAl", "space_group": "P4/nmm", "share_of_atoms": 0.667, "formation_energy_eV_per_atom": -0.359, "structure_is_from": "the Materials Project"}, {"formula": "Ge", "share_of_atoms": 0.333}], "energy_above_that_mixture_meV_per_atom": -23}, "notes_on_the_results": {"notes": ["With a gap as narrow as this crystal's, r²SCAN can put the wrong valley lowest, as it does in Ge.", "No moments survive from a start with parallel spins.", "The band gap is indirect, from the zone-boundary point k = (0, 0, 1) to a point near k = (0.17, 0, 1). The least direct gap lies at the zone-boundary point k = (0, 0, 1). Here k is in the reciprocal axes of the conventional cell."]}, "run_times": {"relaxation_and_ground_state": ["Our DFT code, r²SCAN single point, 6 runs (3 atoms): from 5 s (256 k-points, spin-polarised, light settings) to 9 s (864 k-points) on 4 vCPUs (Intel Xeon), summing to 38 s.", "Our DFT code, r²SCAN relaxation (3 atoms, 400 k-points, 6 steps): 7 s on 4 vCPUs (Intel Xeon 6975P-C).", "Our DFT code, r²SCAN single point with band energies, 3 runs (3 atoms, 512 k-points): from 3 s (bands at 12 k-points) to 8 s (bands at 285 k-points) on 4 vCPUs, summing to 15 s.", "Our DFT code, r²SCAN+SOC single point with band energies, 2 runs (3 atoms, 256 k-points): 5 s (bands at 10 k-points) and 9 s (with a search for the band edges over many further k-points) on 4 vCPUs (Intel Xeon 6975P-C).", "Together these used 4.9 vCPU-minutes."]}}